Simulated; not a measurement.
{"formula": "K2AgGeCl5", "space_group": "Cmc2_1", "property": "orbital make-up of the electronic states", "method": {"name": "r²SCAN+rVV10, with Löwdin's projections of the states", "program": "our DFT code", "known_error": "In our tests on 61 crystals, our DFT code and VASP agreed within 0.05 eV on a centre and 1 point on a share nine times in ten, but another choice of orbitals often changes a share by 10 to 60% of itself, and typically moves a centre by 0.1 eV, or by 0.3 for an early metal's d and 0.7 for a metal's p."}, "notes": ["Our DFT code projects the states on free atoms' orbitals, made orthogonal by Löwdin's method, and our own script averages over energy, so counts and shares are approximate.", "A shell's centre is the mean energy of the middle 80% of its filled states, over all its element's atoms, and its marks are the means around their 10% and 90% points. Its count includes its share of the bonds, so a formally empty shell has one too.", "Energies are from the valence-band top, and states are counted down to −12 eV, or −17 for K 3p, Ge 4s, Ge 4p and Cl 3p. A shell may have gaps between its marks, so its centre is a mean and needn't be a level. Weight in a distant band can pull a mark far out, and the centre too.", "The shares of the highest filled and the lowest empty state are means over any states that are degenerate with them. Those within 0.3 eV can differ, since a flatter band nearby can outweigh that state.", "The rest of the states lies in shells that aren't named, such as most elements' outer s, or in no orbital, as between the atoms. Most metals' empty p shells aren't projected on, so their neighbours' counts and shares take in part of that weight.", "The remaining notes are on the crystal's structure and ground state.", "r²SCAN+rVV10 puts Cu's and Ag's filled d levels too high, so such a compound's gap is typically 1 to 2 eV too narrow, and can close."], "values": {"filled_shells": {"K 3p": {"electrons_per_atom": 6.0, "centre_eV": -12.67, "lower_mark_eV": -12.7, "upper_mark_eV": -12.6}, "Ag 4d": {"electrons_per_atom": 9.9, "centre_eV": -1.96, "lower_mark_eV": -3.4, "upper_mark_eV": -0.6}, "Ge 4s": {"electrons_per_atom": 1.9, "centre_eV": -6.06, "lower_mark_eV": -10.3, "upper_mark_eV": -0.5}, "Ge 4p": {"electrons_per_atom": 1.6, "centre_eV": null, "lower_mark_eV": null, "upper_mark_eV": -1.8}, "Cl 3p": {"electrons_per_atom": 5.6, "centre_eV": -2.72, "lower_mark_eV": -4.3, "upper_mark_eV": -1.0}}, "shares_within_0.3_eV_of_the_valence_band_top_percent": {"Cl 3p": 54, "Ag 4d": 33, "Ge 4s": 10, "Ge 4p": 1, "the rest": 2}, "shares_within_0.3_eV_of_the_conduction_band_bottom_percent": {"Ge 4p": 69, "Cl 3p": 15, "the rest": 15}, "shares_of_the_highest_filled_state_percent": {"Cl 3p": 60, "Ge 4s": 19, "Ag 4d": 16, "Ge 4p": 3, "the rest": 2}, "shares_of_the_lowest_empty_state_percent": {"Ge 4p": 65, "Cl 3p": 15, "Ge 4s": 1, "the rest": 19}}, "structure": {"cell": {"a": 4.486, "b": 17.504, "c": 12.274}, "sites": [["K", "4a", 0, 0.1081, 0], ["K", "4a", 0, 0.1437, 0.3641], ["Ag", "4a", 0, 0.2264, 0.6258], ["Ge", "4a", 0, 0.4545, 0.2276], ["Cl", "4a", 0, 0.073, 0.6263], ["Cl", "4a", 0, 0.2812, 1.0062], ["Cl", "4a", 0, 0.331, 0.3051], ["Cl", "4a", 0, 0.3662, 0.68], ["Cl", "4a", 0, 0.492, 0.9148]], "relaxed_in": "r²SCAN+rVV10", "starting_structure": "a calculated one from the Alexandria database"}, "ground_state": {"method": "r²SCAN+rVV10", "program": "our DFT code", "energy_above_hull_meV_per_atom": 71, "magnetic_order": "none"}, "notes_on_the_results": {"notes": ["Part of Ge 4p lies far down, among the s bands, which pull its lower mark down to −15.3 eV, and can pull its centre too, which comes out at −5.30 eV, so neither is given as a value.", "The highest energy at which K 3p holds most of the states is −12.51 eV, and the next band begins 4.30 eV above that."]}, "run_times": {"this_property": ["Our DFT code, r²SCAN+rVV10 single point with density of states (18 atoms, 108 k-points, 845-point k-mesh for the density of states): 1.7 min on 16 vCPUs (Intel Xeon)."]}}